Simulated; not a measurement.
{"formula": "CuSe6Br2", "space_group": "P-1", "property": "band gap", "method": {"name": "HSE06, without phonons or spin–orbit coupling", "program": "dft", "known_error": "In our tests on 44 magnetic insulators of 3d metals, HSE06 missed the measured gap, mostly an edge of absorption, by 0.7 eV on average, and was usually too wide."}, "notes": ["Whether the gap is direct is judged in the zone of the magnetic cell, which is twice as large as the crystal's primitive cell and folds its bands.", "The remaining notes are on the crystal's structure and ground state.", "r²SCAN binds monovalent Cu in halides too weakly against divalent Cu and the metal, by 0.3 to 0.5 eV for each Cu atom in our tests against measurement. So it makes the real CuCl, CuBr and CuI unstable, and halides with less Cu too stable.", "r²SCAN+rVV10 can choose the wrong magnetic order, or give one to a crystal that really has none."], "structure": {"cell": {"a": 4.142, "b": 7.721, "c": 7.976, "alpha": 66.62, "beta": 88.51, "gamma": 83.26}, "sites": [["Cu", "1a", 0, 0, 0], ["Se", "2i", 0.087, 0.5177, 0.7646], ["Se", "2i", 0.1517, 0.7265, 0.2827], ["Se", "2i", 0.1649, 0.2226, 0.4834], ["Br", "2i", 0.4319, 0.8519, 0.8693]], "relaxed_in": "r²SCAN+rVV10", "starting_structure": "a calculated one, made by putting other elements into a structure from the Materials Project or the Crystallography Open Database and relaxing it with the learned potential PET-OMat"}, "values": {"band_gap_eV": 1.22, "gap_type": "indirect", "least_direct_gap_eV": 1.25, "sizes_of_the_largest_moments_within_atomic_spheres_μB": {"Cu": 0.47}}, "ground_state": {"method": "r²SCAN+rVV10", "program": "dft", "energy_above_hull_meV_per_atom": 9, "band_gap_eV": 0.48, "magnetic_order": "antiferromagnetic"}, "run_times": {"this_property": ["HSE06 single point with band energies (18 atoms, 20 k-points, bands at 15 k-points, spin-polarised): 94 s on 16 vCPUs (Intel Xeon)."]}}